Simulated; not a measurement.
{"formula": "NaLi2YSb2", "space_group": "P-3m1", "property": "orbital make-up of the electronic states", "method": {"name": "r²SCAN, with Löwdin's projections of the states", "program": "our DFT code", "known_error": "In our tests on 61 crystals, our DFT code and VASP agreed within 0.05 eV on a centre and 1 point on a share nine times in ten, but another choice of orbitals often changes a share by 10 to 60% of itself, and typically moves a centre by 0.1 eV, or by 0.3 for an early metal's d and 0.7 for a metal's p."}, "notes": ["Our DFT code projects the states on free atoms' orbitals, made orthogonal by Löwdin's method, and our own script averages over energy, so counts and shares are approximate.", "A shell's centre is the mean energy of the middle 80% of its filled states, over all its element's atoms, and its marks are the means around their 10% and 90% points. Its count includes its share of the bonds, so a formally empty shell has one too.", "Energies are from the valence-band top, and states are counted down to −17 eV. A shell may have gaps between its marks, so its centre is a mean and needn't be a level. Weight in a distant band can pull a mark far out, and the centre too.", "The shares of the highest filled and the lowest empty state are means over any states that are degenerate with them. Those within 0.3 eV can differ, since a flatter band nearby can outweigh that state.", "The rest of the states lies in shells that aren't named, such as most elements' outer s, or in no orbital, as between the atoms. Most metals' empty p shells aren't projected on, so their neighbours' counts and shares take in part of that weight.", "The d shell of Y is wide enough to take in part of the neighbours' states, so its weight in the filled states can be too high.", "These states are calculated without spin–orbit coupling, which would split Sb 5p, and could mix or swap the make-up of the band edges.", "The remaining notes are on the crystal's structure and ground state.", "With spin–orbit coupling a gap in r²SCAN is usually too narrow, so it needn't be nearer the real one than the gap without."], "caution": "The crystal's structure or ground state is in some doubt; see the notes after the results.", "structure": {"cell": {"a": 4.619, "c": 7.405}, "sites": [["Na", "1a", 0, 0, 0], ["Li", "2d", "1/3", "2/3", 0.1652], ["Y", "1b", 0, 0, 0.5], ["Sb", "2d", "1/3", "2/3", 0.7397]], "relaxed_in": "r²SCAN", "starting_structure": "a calculated one, made by putting other elements into a structure from the Materials Project or the Crystallography Open Database and relaxing it with the learned potential PET-OMat"}, "values": {"filled_shells": {"Y 4d": {"electrons_per_atom": 1.9, "centre_eV": null, "lower_mark_eV": null, "upper_mark_eV": -1.5}, "Sb 5s": {"electrons_per_atom": 1.6, "centre_eV": -9.35, "lower_mark_eV": -9.8, "upper_mark_eV": -8.3}, "Sb 5p": {"electrons_per_atom": 4.5, "centre_eV": -2.48, "lower_mark_eV": -3.8, "upper_mark_eV": -1.3}}, "shares_within_0.3_eV_of_the_valence_band_top_percent": {"Sb 5p": 92, "Y 4d": 4, "Sb 5s": 1, "the rest": 3}, "shares_within_0.3_eV_of_the_conduction_band_bottom_percent": {"Y 4d": 74, "Sb 5p": 9, "Sb 5s": 1, "the rest": 16}, "shares_of_the_highest_filled_state_percent": {"Sb 5p": 97, "the rest": 2}, "shares_of_the_lowest_empty_state_percent": {"Y 4d": 82, "Sb 5p": 4, "the rest": 14}}, "ground_state": {"method": "r²SCAN", "program": "our DFT code", "energy_above_hull_meV_per_atom": 0, "magnetic_order": "none"}, "notes_on_the_results": {"notes": ["Part of Y 4d lies far down, among the s bands, which pull its lower mark down to −7.5 eV, and can pull its centre too, which comes out at −2.77 eV, so neither is given as a value.", "The remaining notes are on the crystal's structure and ground state.", "In r²SCAN, a gap as narrow as this crystal's is often half the real one, or less."]}, "run_times": {"this_property": ["Our DFT code, r²SCAN single point with density of states (6 atoms, 196 k-points, 1,568-point k-mesh for the density of states): 7 s on 16 vCPUs (Intel Xeon)."]}}